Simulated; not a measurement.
{"material": "amorphous MgSrO₂ on monolayer WSe₂", "family": "amorphous insulators on monolayer channels", "design": {"channel": "WSe2", "host": "Sr", "guest": "Mg", "share": 0.5, "nitrogen": 0}, "what": "one cell of amorphous MgSrO₂", "formula": "Mg29Sr29O58", "method": "Quenched from the melt with the learned potential PET-MAD, which also gave the vibrations, and relaxed with its cell in r²SCAN (our DFT code). The gap with vibrations is from one snapshot, so its difference from the gap at rest is noisy. A gap is at Γ. It passes over one filled level for every 20 anions, and up to as many empty ones that are spread over fewer than ten atoms. The optical permittivity is from r²SCAN in VASP.", "check_against_measurements": {"summary": "This method failed its check, against 20 barriers for holes by photoemission on MoS₂ and WS₂ of one or more layers. A change of insulator was 1.31 eV off (root mean square), where 0.5 was allowed and predicting no change gives 1.28. The values were 1.0 eV off, and the worst, one each of TiO₂ and ZnO, 2.5 eV. Three changes of channel on silica were 0.95 eV off, against 0.57. Six conduction edges by internal photoemission were from 0.4 eV too low to 1.4 eV too high. These figures are from before hydrogen was tethered to the anions in the melt. The channel's gap, which the barrier for electrons subtracts, is unchecked, as are the density, the permittivity and the bonds.", "properties": {}}, "caveats": ["By our own rule, a cell is partly crystallised if its cations' strongest Bragg peak is over half a perfect crystal's. Glassy ones have 0.15 to 0.4 of it, and some lie between.", "The hybrid's gaps of these glasses can miss those of real films by about 2 eV either way. Silica's is 9.9 eV against a measured 8.9 (Afanas'ev and Stesmans, 2000)."], "quench_ps": 13.8, "partly_crystallised": false, "density_g_cm3": 3.68, "optical_permittivity_zz": 3.072, "gap_ev": {"r2scan": 2.669, "hse06": 3.601, "dielectric_dependent_pbe0": 4.968, "dielectric_dependent_pbe0_with_vibrations": 4.791}, "cations": {"Mg": {"anions_around": 4.241, "median_bond_angstrom": 2.007}, "Sr": {"anions_around": 5.448, "median_bond_angstrom": 2.519}}, "largest_force_left_ev_angstrom": 0.031, "structure_from_learned_potential": {"lattice_angstrom": [[12.35, 0.0, 0.0], [0.0, 12.35, 0.0], [0.0, 0.0, 12.35]], "sites_fractional": [["O", 0.8108, 0.8154, 0.203], ["Sr", 0.4025, 0.5534, 0.4553], ["O", 0.1204, 0.227, 0.6083], ["Mg", 0.8327, 0.0838, 0.4525], ["Mg", 0.7648, 0.2782, 0.6224], ["O", 0.7814, 0.1654, 0.7318], ["Sr", 0.3778, 0.3537, 0.9806], ["Mg", 0.9089, 0.6624, 0.9755], ["Mg", 0.9813, 0.1716, 0.0946], ["O", 0.9589, 0.8321, 0.6968], ["O", 0.3127, 0.7252, 0.1541], ["Sr", 0.6212, 0.0676, 0.7122], ["O", 0.4698, 0.95, 0.8929], ["O", 0.5548, 0.1225, 0.033], ["Mg", 0.16, 0.7308, 0.1236], ["O", 0.6863, 0.8742, 0.0118], ["O", 0.4489, 0.6941, 0.3177], ["Mg", 0.6321, 0.2614, 0.0463], ["O", 0.5304, 0.3846, 0.0977], ["O", 0.436, 0.217, 0.2966], ["O", 0.2059, 0.0755, 0.2881], ["Sr", 0.8499, 0.0149, 0.8634], ["O", 0.1111, 0.7444, 0.2789], ["Mg", 0.4519, 0.787, 0.4433], ["O", 0.1039, 0.4367, 0.4898], ["O", 0.4928, 0.4485, 0.8395], ["Mg", 0.4418, 0.0311, 0.5359], ["Mg", 0.1313, 0.4353, 0.3295], ["O", 0.9291, 0.6363, 0.8219], ["Mg", 0.8592, 0.9258, 0.6162], ["Sr", 0.8671, 0.3846, 0.1607], ["Mg", 0.8256, 0.7756, 0.7971], ["Sr", 0.0896, 0.4226, 0.6875], ["Sr", 0.8108, 0.5149, 0.7323], ["O", 0.4796, 0.4221, 0.3384], ["Mg", 0.5582, 0.3255, 0.2414], ["O", 0.5442, 0.6838, 0.0869], ["O", 0.2568, 0.5325, 0.3186], ["O", 0.8935, 0.8275, 0.942], ["Sr", 0.2989, 0.7733, 0.6557], ["Sr", 0.0817, 0.8055, 0.8852], ["O", 0.9816, 0.4828, 0.2899], ["Sr", 0.5056, 0.2865, 0.5004], ["O", 0.3475, 0.1583, 0.5238], ["Mg", 0.218, 0.3207, 0.5132], ["O", 0.7693, 0.8999, 0.4822], ["Mg", 0.8272, 0.9066, 0.0702], ["Mg", 0.9956, 0.6781, 0.6834], ["Sr", 0.1358, 0.4633, 0.0285], ["O", 0.2917, 0.7319, 0.4674], ["O", 0.3126, 0.5454, 0.9877], ["O", 0.419, 0.6895, 0.7829], ["Mg", 0.6958, 0.7389, 0.0977], ["Mg", 0.1845, 0.2117, 0.1984], ["O", 0.9023, 0.6018, 0.5716], ["O", 0.2101, 0.2875, 0.3548], ["O", 0.209, 0.3656, 0.8426], ["O", 0.1574, 0.8674, 0.0491], ["O", 0.0465, 0.6425, 0.0525], ["Mg", 0.953, 0.1905, 0.6516], ["Sr", 0.1171, 0.6364, 0.4714], ["O", 0.7173, 0.0463, 0.3264], ["Sr", 0.9122, 0.4265, 0.4682], ["O", 0.2572, 0.3439, 0.143], ["O", 0.9421, 0.05, 0.5673], ["O", 0.8642, 0.0632, 0.0757], ["Sr", 0.2875, 0.0013, 0.0655], ["Sr", 0.5634, 0.8214, 0.7647], ["O", 0.1467, 0.6301, 0.6751], ["Mg", 0.274, 0.7031, 0.3079], ["Mg", 0.4604, 0.7821, 0.1912], ["Mg", 0.3456, 0.9748, 0.7979], ["O", 0.5345, 0.6983, 0.5488], ["O", 0.9867, 0.3135, 0.0147], ["O", 0.7007, 0.6732, 0.7417], ["Sr", 0.1018, 0.0111, 0.6673], ["O", 0.6534, 0.3872, 0.6513], ["O", 0.9078, 0.3512, 0.6869], ["Mg", 0.5942, 0.3345, 0.7976], ["Sr", 0.5444, 0.5622, 0.6898], ["Mg", 0.8137, 0.9147, 0.3238], ["Sr", 0.135, 0.196, 0.9068], ["O", 0.4298, 0.9466, 0.6659], ["O", 0.7911, 0.6081, 0.0664], ["Sr", 0.0768, 0.9484, 0.2228], ["Sr", 0.6199, 0.5204, 0.9857], ["O", 0.5068, 0.206, 0.7877], ["O", 0.5897, 0.1082, 0.533], ["O", 0.3443, 0.3976, 0.5886], ["O", 0.7464, 0.9064, 0.7307], ["O", 0.4595, 0.9259, 0.1364], ["O", 0.3108, 0.1134, 0.8796], ["O", 0.6975, 0.3441, 0.9242], ["Mg", 0.3405, 0.3534, 0.2829], ["Mg", 0.5599, 0.957, 0.0208], ["Mg", 0.4664, 0.1143, 0.9055], ["Sr", 0.7279, 0.7184, 0.5448], ["O", 0.9303, 0.019, 0.3323], ["Sr", 0.3099, 0.5263, 0.7923], ["O", 0.4903, 0.9377, 0.4146], ["O", 0.2131, 0.8985, 0.7774], ["O", 0.6985, 0.2553, 0.1933], ["O", 0.9996, 0.118, 0.7968], ["O", 0.851, 0.2384, 0.494], ["Mg", 0.6354, 0.9839, 0.4478], ["Mg", 0.3118, 0.1488, 0.3724], ["O", 0.9473, 0.2279, 0.2374], ["Sr", 0.0415, 0.1653, 0.4039], ["Mg", 0.8117, 0.1339, 0.2259], ["Sr", 0.8665, 0.2782, 0.8673], ["Sr", 0.4138, 0.5505, 0.1747], ["Sr", 0.9399, 0.6609, 0.2206], ["Sr", 0.3268, 0.2389, 0.7121], ["Sr", 0.5412, 0.0674, 0.238], ["Sr", 0.3835, 0.7325, 0.9706], ["O", 0.1275, 0.1206, 0.084]]}, "structure_after_r2scan": {"lattice_angstrom": [[12.122, -0.071, -0.215], [-0.071, 12.338, 0.036], [-0.215, 0.036, 12.597]], "sites_fractional": [["O", 0.8054, 0.8165, 0.2052], ["Sr", 0.4007, 0.5558, 0.4494], ["O", 0.1308, 0.2346, 0.6089], ["Mg", 0.8409, 0.0774, 0.463], ["Mg", 0.7738, 0.2665, 0.6258], ["O", 0.7922, 0.1483, 0.7304], ["Sr", 0.3765, 0.3481, 0.9849], ["Mg", 0.8991, 0.6555, 0.974], ["Mg", 0.9807, 0.1636, 0.0858], ["O", 0.9776, 0.833, 0.7031], ["O", 0.2959, 0.7292, 0.1455], ["Sr", 0.6237, 0.0539, 0.712], ["O", 0.5091, 0.9702, 0.8628], ["O", 0.5525, 0.1314, 0.0337], ["Mg", 0.1386, 0.7339, 0.1319], ["O", 0.678, 0.8692, 0.0149], ["O", 0.4423, 0.7076, 0.3097], ["Mg", 0.6378, 0.2658, 0.0518], ["O", 0.5335, 0.3866, 0.0995], ["O", 0.4363, 0.2238, 0.2905], ["O", 0.1924, 0.0829, 0.301], ["Sr", 0.8678, 0.0075, 0.86], ["O", 0.1014, 0.7417, 0.2846], ["Mg", 0.4389, 0.794, 0.4362], ["O", 0.1094, 0.4404, 0.4879], ["O", 0.4964, 0.4435, 0.8358], ["Mg", 0.4175, 0.0425, 0.5363], ["Mg", 0.1289, 0.4391, 0.3312], ["O", 0.9427, 0.6329, 0.823], ["Mg", 0.8722, 0.9287, 0.62], ["Sr", 0.8773, 0.3784, 0.1578], ["Mg", 0.8438, 0.7661, 0.7875], ["Sr", 0.0996, 0.4218, 0.6805], ["Sr", 0.8223, 0.5106, 0.7217], ["O", 0.485, 0.4288, 0.3348], ["Mg", 0.5627, 0.3284, 0.243], ["O", 0.535, 0.6866, 0.0831], ["O", 0.2574, 0.5334, 0.3081], ["O", 0.8806, 0.8174, 0.9353], ["Sr", 0.3224, 0.7689, 0.6561], ["Sr", 0.0789, 0.7897, 0.8981], ["O", 0.9725, 0.4823, 0.2966], ["Sr", 0.5118, 0.2935, 0.5053], ["O", 0.3443, 0.1832, 0.5141], ["Mg", 0.2316, 0.3237, 0.51], ["O", 0.7652, 0.9233, 0.486], ["Mg", 0.8279, 0.9005, 0.067], ["Mg", 0.0124, 0.6762, 0.687], ["Sr", 0.1364, 0.4639, 0.0217], ["O", 0.2866, 0.7318, 0.4645], ["O", 0.3172, 0.5395, 0.9842], ["O", 0.4442, 0.6879, 0.7915], ["Mg", 0.6882, 0.7377, 0.1058], ["Mg", 0.1622, 0.2157, 0.1998], ["O", 0.9167, 0.6014, 0.5762], ["O", 0.2112, 0.2973, 0.352], ["O", 0.2151, 0.3654, 0.838], ["O", 0.1024, 0.8696, 0.0668], ["O", 0.0374, 0.6325, 0.0565], ["Mg", 0.977, 0.1844, 0.6567], ["Sr", 0.111, 0.6405, 0.4725], ["O", 0.6908, 0.0415, 0.3092], ["Sr", 0.911, 0.425, 0.4694], ["O", 0.2514, 0.3425, 0.1372], ["O", 0.965, 0.0459, 0.5683], ["O", 0.8596, 0.0592, 0.0702], ["Sr", 0.2591, 0.9804, 0.0386], ["Sr", 0.6082, 0.7989, 0.8423], ["O", 0.1643, 0.6332, 0.6771], ["Mg", 0.2673, 0.7022, 0.3036], ["Mg", 0.4473, 0.7872, 0.1784], ["Mg", 0.3555, 0.9724, 0.8065], ["O", 0.5182, 0.7039, 0.5489], ["O", 0.9876, 0.3069, 0.0076], ["O", 0.71, 0.6644, 0.7442], ["Sr", 0.1263, 0.9937, 0.6766], ["O", 0.6653, 0.3816, 0.6555], ["O", 0.9174, 0.3414, 0.6888], ["Mg", 0.5983, 0.3327, 0.7958], ["Sr", 0.5455, 0.5587, 0.6873], ["Mg", 0.7946, 0.9204, 0.3201], ["Sr", 0.1417, 0.2017, 0.9103], ["O", 0.338, 0.9751, 0.6534], ["O", 0.7818, 0.6107, 0.0663], ["Sr", 0.0663, 0.9509, 0.236], ["Sr", 0.6135, 0.5183, 0.9832], ["O", 0.5145, 0.2031, 0.7743], ["O", 0.5756, 0.1096, 0.5414], ["O", 0.3562, 0.4094, 0.5905], ["O", 0.7543, 0.8903, 0.7232], ["O", 0.4445, 0.9254, 0.1087], ["O", 0.3165, 0.1117, 0.8792], ["O", 0.7, 0.3416, 0.9271], ["Mg", 0.3382, 0.3593, 0.2753], ["Mg", 0.5611, 0.9691, 0.0152], ["Mg", 0.4766, 0.1249, 0.8975], ["Sr", 0.7062, 0.7483, 0.5664], ["O", 0.9116, 0.0311, 0.3305], ["Sr", 0.3189, 0.5235, 0.7914], ["O", 0.4703, 0.9477, 0.4203], ["O", 0.2528, 0.8651, 0.8541], ["O", 0.7115, 0.2636, 0.196], ["O", 0.0211, 0.1045, 0.7954], ["O", 0.8486, 0.2334, 0.4937], ["Mg", 0.6202, 0.0024, 0.4422], ["Mg", 0.3105, 0.1623, 0.3659], ["O", 0.9774, 0.2254, 0.2279], ["Sr", 0.049, 0.1675, 0.4103], ["Mg", 0.8119, 0.1312, 0.2307], ["Sr", 0.8642, 0.274, 0.8638], ["Sr", 0.4122, 0.5541, 0.1716], ["Sr", 0.9279, 0.6562, 0.2208], ["Sr", 0.3259, 0.2344, 0.7082], ["Sr", 0.5141, 0.0663, 0.2249], ["Sr", 0.3676, 0.7281, 0.9624], ["O", 0.1305, 0.1173, 0.0802]]}, "run_times": ["r²SCAN and HSE06 on the channel in our DFT code, 2 runs (3 to 12 atoms): 24 to 45 s each on 16 vCPUs (AMD EPYC, Intel Xeon).", "melt, quench and vibrations of the glass with PET-MAD, 6 runs (116 atoms): 2,060 to 2,735 s each on 4 vCPUs (AMD EPYC).", "r²SCAN relaxation of the glass in our DFT code, 6 runs (116 atoms): 131 to 851 s each on 16 vCPUs (AMD EPYC).", "levels of the glass in our DFT code, once with HSE06 and twice with dielectric-dependent PBE0, 6 runs (116 atoms): 345 to 571 s each on 16 vCPUs (AMD EPYC, Intel Xeon).", "melt and quench of the film with PET-MAD, 16 runs (148 atoms): 2,002 to 3,001 s each on 4 vCPUs (AMD EPYC).", "relaxation of the sheet on the film with PET-MAD and D3, 16 runs (184 atoms): 338 to 1,171 s each on 4 vCPUs (AMD EPYC, Intel Xeon).", "r²SCAN+rVV10 relaxation of the stack in our DFT code, 16 runs (184 atoms): 111 to 440 s each on 16 vCPUs (AMD EPYC, Intel Xeon)."]}